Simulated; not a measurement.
{"formula": "Sr2NI", "space_group": "R-3m", "property": "electric field gradients and quadrupole couplings", "method": {"name": "r²SCAN+rVV10", "program": "dft", "known_error": "In our tests on 74 crystals, 83 quadrupole couplings of various elements lay typically 10% from the measured ones, and within 25% four times in five, though small ones can be far off."}, "notes": ["The gradients are for atoms at rest. Vzz is the tensor's principal value of largest size. A coupling is the size of eQVzz/h, for the isotope's tabulated quadrupole moment Q (Stone, IAEA, INDC(NDS)-0833, 2021).", "Spin–orbit coupling is left out, which can move the gradients at and beside I. In our tests it moved some heavy elements' by next to nothing, and Bi's in Bi₂Se₃ by over half.", "The remaining notes are on the crystal's structure and ground state.", "The gap in r²SCAN+rVV10 is typically 20 to 30% too narrow, by our tests."], "values": {"sites": {"Sr": {"Vzz_1e21_V_per_m2": 3.53, "asymmetry": 0.0, "isotope": "87Sr", "quadrupole_coupling_size_MHz": 26.0, "highest_NQR_line_MHz": 4.34}, "N": {"Vzz_1e21_V_per_m2": 1.04, "asymmetry": 0.0, "isotope": "14N", "quadrupole_coupling_size_MHz": 0.513, "highest_NQR_line_MHz": 0.385}, "I": {"Vzz_1e21_V_per_m2": 17.6, "asymmetry": 0.0, "Vzz_axis": "along c", "isotope": "127I", "quadrupole_coupling_size_MHz": 292, "highest_NQR_line_MHz": 87.7}}}, "structure": {"cell": {"a": 3.994, "c": 23.087}, "sites": [["Sr", "6c", 0, 0, 0.2765], ["N", "3a", 0, 0, 0], ["I", "3b", 0, 0, 0.5]], "relaxed_in": "r²SCAN+rVV10", "starting_structure": "a measured one from the Crystallography Open Database"}, "ground_state": {"method": "r²SCAN+rVV10", "program": "dft", "energy_above_hull_meV_per_atom": 0, "magnetic_order": "none"}, "notes_on_the_results": {"notes": ["By Löwdin's projections, I's p orbital along the axis of Vzz holds 1.69 electrons, and the two across it 1.79 each on average. These counts move charge from anions to cations, so they compare only between sites with like neighbours, and to about 0.03 electron. In our tests an imbalance of under 0.2 electron followed the gradient poorly."]}, "run_times": {"this_property": ["r²SCAN+rVV10 single point with electric field gradients (4 atoms, 432 k-points): 8 s on 4 vCPUs (AMD EPYC).", "r²SCAN+rVV10 single point (4 atoms, 432 k-points): 10 s on 4 vCPUs (AMD EPYC).", "Together these used 72 vCPU-seconds."]}}